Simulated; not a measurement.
{"material": "amorphous Zr₆₇W₂₈Si₅", "nominal_atomic_percent": {"Si": 5.0, "W": 28.0, "Zr": 67.0}, "how_its_cells_were_made": "The learned potential PET-MAD-S 1.6 cooled 6 melts of about 100 atoms (starting temperature 2600 to 3000 K) at 29 to 33 K/ps, with its pressure corrected to DFT's, to 45% of their starting temperature, and then to 300 K in a few ps. VASP, in r²SCAN at one k-point, without spin, then relaxed each glass's atoms and volume at 0 K. So fast a quench leaves more disorder than a real glass has, and the composition may really crystallise or unmix.", "cell": "Number 4 of 5. One cell's values scatter about the glass's.", "atoms_in_the_cell": {"Si": 5, "W": 28, "Zr": 67}, "structure": {"method": "A learned potential's quench, relaxed in r²SCAN by VASP.", "cubic_cell_side_angstrom": 12.747, "positions_angstrom": {"Si": [[12.38, 6.41, 1.79], [8.76, 3.51, 10.05], [1.51, 7.49, 9.68], [0.96, 3.29, 11.18], [1.73, 0.18, 7.87]], "W": [[2.27, 1.73, 3.6], [7.51, 11.51, 7.79], [3.27, 2.94, 12.16], [9.01, 4.22, 12.6], [10.55, 5.36, 10.38], [2.72, 5.88, 7.86], [8.09, 6.09, 2.54], [1.65, 5.05, 0.41], [11.71, 4.53, 0.04], [7.9, 1.73, 11.54], [9.33, 12.26, 11.9], [3.32, 3.58, 1.96], [12.27, 6.81, 4.39], [2.8, 10.06, 1.86], [4.09, 9.04, 3.76], [7.05, 12.08, 10.42], [3.62, 8.55, 8.72], [1.08, 12.66, 5.26], [6.64, 2.44, 5.69], [11.96, 1.21, 6.6], [1.15, 5.68, 5.84], [0.04, 1.7, 9.09], [11.73, 4.15, 5.48], [6.52, 5.03, 5.29], [6.25, 12.56, 5.79], [4.18, 5.64, 0.19], [1.03, 12.07, 2.68], [7.85, 8.45, 1.76]], "Zr": [[5.02, 1.19, 11.02], [1.62, 10.24, 9.58], [3.5, 0.44, 1.11], [6.7, 12.63, 0.61], [11.05, 2.3, 11.23], [5.28, 7.37, 10.8], [12.73, 9.25, 1.81], [3.83, 1.19, 6.23], [1.08, 9.51, 4.49], [8.4, 10.34, 4.92], [2.78, 10.55, 6.72], [8.13, 0.43, 3.65], [9.41, 2.88, 5.27], [3.73, 4.14, 4.85], [11.51, 8.26, 9.51], [10.53, 4.59, 2.68], [4.41, 10.74, 11.6], [8.45, 6.96, 10.22], [6.94, 1.68, 8.49], [6.73, 7.81, 4.52], [7.57, 3.49, 2.94], [5.08, 8.43, 1.06], [9.43, 0.05, 6.42], [10.24, 8.14, 3.11], [11.9, 12.01, 10.42], [0.7, 2.08, 0.97], [0.85, 4.31, 3.22], [2.3, 7.0, 2.58], [2.68, 8.15, 12.15], [11.94, 1.65, 3.72], [5.19, 1.64, 3.41], [0.8, 8.15, 7.2], [6.04, 4.15, 10.55], [8.25, 8.16, 7.37], [5.61, 6.75, 7.71], [10.02, 6.97, 0.23], [3.57, 11.85, 4.04], [9.13, 10.87, 1.86], [2.99, 5.36, 10.5], [9.7, 0.64, 9.21], [9.28, 6.0, 5.1], [10.71, 3.28, 8.1], [1.32, 10.93, 12.54], [9.67, 1.82, 1.18], [1.87, 0.57, 11.0], [10.84, 8.85, 6.04], [7.56, 9.66, 12.07], [2.85, 2.57, 9.12], [6.94, 6.04, 0.1], [10.74, 9.81, 12.19], [3.59, 7.3, 5.63], [1.33, 2.86, 6.41], [9.38, 10.36, 9.37], [0.24, 5.02, 9.16], [5.6, 9.79, 6.27], [5.21, 5.82, 2.8], [4.91, 3.87, 7.58], [0.1, 7.17, 11.95], [5.92, 3.03, 0.6], [6.27, 9.55, 9.28], [11.64, 12.34, 0.96], [12.22, 11.19, 7.35], [10.9, 6.26, 7.45], [6.09, 10.75, 2.92], [7.9, 4.73, 7.74], [11.27, 11.41, 4.2], [4.56, 12.11, 8.62]]}}, "density": {"method": "The volume that VASP's r²SCAN gave after the learned potential's quench.", "known_error": "Against 31 measured amorphous metals it was 3% high on average, and its root-mean-square error in a change was 9%.", "g_per_cm3": 9.14}, "resistivity": {"method": "Calculated by the Kubo–Greenwood formula, in r²SCAN without spin, by our plane-wave PAW DFT code, at 500 eV on a shifted 3×3×3 mesh. The formula's delta function is broadened to a half-width of 0.1 eV at 1/e of its height. The conductivity is averaged over the axes. The structure is VASP's relaxed one, with no thermal motion, so the temperature enters only by the Fermi function. Spin–orbit coupling, localisation beyond the cell, and a real sample's impurities, voids and surfaces are left out.", "known_error": "It narrowly missed our bar on 93 measured amorphous metals with under 40% of Mn, Fe and Co. It was about 10% low on average, and the root-mean-square error of the logarithm was 26% (32% among films), against 53% for one constant. By a split made afterwards, the 71 that are based on transition metals give 21% against 28%, with 83% of clearly different pairs in the right order, where our bar is 85%. All ten that measure over 300 µΩ cm came out at 0.4 to 0.7 of that. Only one of the 93 held nitrogen, and none was a boride or phosphide of an early transition metal.", "cautions": ["Some of these results are doubtful; see the notes after them."], "at_300_k_microohm_cm": 152.0, "at_other_broadenings_microohm_cm": {"0.05 eV": 164.0, "0.2 eV": 144.0, "0.4 eV": 138.0}, "notes_on_the_results": {"cautions": ["In this cell, the program found no broadening at which the conductivity is level at 300 K.", "Among the checked alloys that were calculated at 100 to 200 µΩ cm, one constant did as well as this method (22%), so a small difference from another such alloy may not be real."]}}, "density_of_states": {"method": "Our sums over the same levels, in r²SCAN without spin, by our plane-wave PAW DFT code, each broadened by exp(−x²/s²) with s = 0.15 eV, and counting both spins.", "known_error": "It wasn't checked against measurements. A measured Sommerfeld coefficient is larger than the bare one, by the electrons' coupling to vibrations and spins.", "at_the_fermi_level_per_ev_and_atom": 0.95}, "run_times": ["r²SCAN ground state and Kubo–Greenwood sums in our DFT code (100 atoms): 359 s on 16 vCPUs (AMD EPYC)."]}